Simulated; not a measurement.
{"molecule": "Y(NH2)", "what": "How amidoyttrium ionises, takes up an electron and breaks into ions, in the gas", "formula": "H2NY", "ligands": {"NH2": "amido"}, "about": "Each species is calculated as one molecule in vacuum, in its lowest form found. Molecules are chosen to fill series, and some have never been made.", "series": ["The ions of M(NH2), in the gas", "The ions of YX, in the gas", "The ions of Y(NH2)ₙ, in the gas", "Ions by the loss of NH2 from M(NH2), in the gas", "Ions by the loss of X from YX, in the gas", "Ions by the loss of NH2 from Y(NH2)ₙ, in the gas"], "method": {"program": "PySCF 2.15.1, with density fitting. Our own code converges most of its orbitals, by direct minimisation, moves the atoms, and does some of its sums in a faster order.", "structures": "Relaxed in ωB97X-D3(BJ) and def2-TZVP (def2-SVP on C and H past 12 atoms), with core potentials beyond Kr, and with diffuse s and p functions for an anion. Differences of its forces gave the harmonic vibrations. Hirshfeld's charges and spins rest on spherical, spin-restricted Hartree–Fock atoms in their ground configurations, with fractional fillings.", "search": "A neutral's shapes, conformers and spins were searched with the learned potential OrbMol-v2, and then with DFT. Each ion was relaxed in its likely spins, first in def2-SVP, from the neutral's structure, from forms that the potential proposed and, with up to 8 atoms, from stretched and bent ones. It's the lowest form that any start reached, even if its bonds changed. Other isomers weren't searched for, and may lie lower.", "energies": "Differences of single points on those structures, with all electrons and scalar relativity (X2C), in x2c-TZVPPall with diffuse s, p and d functions (on H, x2c-TZVPall with a diffuse s). Each electronic state is the lowest found in ωB97X-D3(BJ), and the other methods start from it. Open shells are unrestricted, and so is a singlet where that was found to lower it. The main method is ωB97M-V, whose VV10 term is added after convergence, and B2GP-PLYP is a double hybrid. Each species has the spin that is lowest in ωB97M-V, unless all three other functionals put another lower. PBE0, and r²SCAN more so, tend to spread a hole or an extra electron too widely, which makes such ions too stable. An anion counts only if it holds its electron, in ωB97M-V and at its own structure, since the energy of one that doesn't depends on the basis.", "CCSD(T)": "On BHandHLYP's determinant of the same state, in x2c-QZVPPall with diffuse s to f functions (on H, x2c-TZVPPall with diffuse s and p). The empty orbitals are cut to the natural ones with fillings over about 10⁻⁴, and MP2 adds the rest. The valence is correlated, with the outer core of groups 1 to 12 and the filled d shell of groups 13 and 14. It isn't extrapolated to a complete basis.", "shared_terms": "Every method's value includes the same spin–orbit shift, from two-component X2C with Boettger's screening, in a split-valence basis, with 30% exact and 70% non-collinear Slater exchange, whose spin part is scaled where a transition metal's spin would otherwise change. In tests that scaling itself lowered a state by up to 0.14 eV (2% of an ionisation energy), and which states had it isn't recorded. The shift can also miss much of a degenerate level's lowering, which matters most in small radicals of heavy metals. Adiabatic values and thresholds are for 0 K, with the same unscaled zero-point energies. Vertical ones have none. An affinity is positive where the anion lies below the neutral.", "neutrals_whose_search_was_refined_in_PBE0-D3(BJ)_in_dft": ["NH2"]}, "checks_against_measurements": ["On 24 measured vertical ionisation energies of transition metals' compounds (d⁰ and d¹⁰ halides and oxides, metallocenes and two carbonyls), ωB97M-V is off by a mean of 0.22 eV (2.3%), which passes the limit of 5% that was set beforehand, as do its trends. It had no case like this one, so this counts as unchecked.", "On 23 measured adiabatic ionisation energies of transition metals' compounds (small oxides, carbonyls, Cp compounds and three monofluorides), ωB97M-V is off by a mean of 0.22 eV (2.9%), which passes the limit of 5% that was set beforehand, as do its trends. It had no case like this one, so this counts as unchecked.", "On 16 measured thresholds of dissociative ionisation (of halomethanes, three hydrides and three carbonyls), ωB97M-V is off by a mean of 0.25 eV (2.1%), which passes the limit of 3% that was set beforehand, as do its trends. It had no case like this one, so this counts as unchecked.", "Vertical affinities and the other thresholds have no check of their own."], "check_of_the_search": "120 of these molecules, of up to 25 atoms, were drawn at random and calculated again from other starts, with twice the search. Of 63 main-group ones, 59 kept their ionisation energies and adiabatic affinity within 0.05 eV (about 0.5% of an ionisation energy), and in 1 a value changed by over 0.2 eV or only one search found the ion. Of 57 with a transition metal, 54 kept their ionisation energies and adiabatic affinity within 0.05 eV (about 0.5% of an ionisation energy), and in none a value changed by over 0.2 eV or only one search found the ion.", "check_in_a_second_code": "Psi4 1.11 repeated ωB97M-V's single points for 56 small molecules drawn at random, from its own first guess and with no search for the electronic state. Of 99 adiabatic ionisation energies and affinities, 88 agree within 0.02 eV (about 0.2% of an ionisation energy, or 1% of an affinity), and 9 differ by over 0.1 eV. In 8 of those Psi4's total energies are the higher, as they would be if it stopped in a higher state. The median difference is 0.3 meV. ", "doubts": ["One determinant may give only part of the spin–orbit lowering of the free Y, so thresholds that produce it may be too high.", "Some of these results are doubtful; see the notes after them."], "ionisation": {"vertical_ionisation_energy": {"eV": {"ωB97M-V": 6.1, "PBE0-D3(BJ)": 5.9, "r²SCAN-D4": 5.66, "B2GP-PLYP-D3(BJ)": 6.03, "CCSD(T)": 6.18}, "agreement": "They agree on its sign, and span 0.52 eV (9% of ωB97M-V's).", "of_which_eV": {"spin–orbit": 0.0}}, "adiabatic_ionisation_energy": {"eV": {"ωB97M-V": 6.08, "PBE0-D3(BJ)": 5.87, "r²SCAN-D4": 5.64, "B2GP-PLYP-D3(BJ)": 6.01, "CCSD(T)": 6.16}, "agreement": "They agree on its sign, and span 0.52 eV (9% of ωB97M-V's).", "of_which_eV": {"zero-point": 0.01, "spin–orbit": 0.0}}, "the_ion's_relaxation_from_the_neutral's_structure_in_ωB97M-V_eV": -0.03, "the_orbital_that_is_emptied_in_ωB97M-V": {"percent_on": {"Y 5s": 87, "Y 4d": 7, "beyond the free atoms' filled and partly filled shells": 5}, "rms_radius_Å": 2.2, "without_that_electron_it_is_a": "doublet"}}, "attachment": {"notes": ["At the neutral's structure, Y(NH2)⁻ isn't bound in these calculations, so no vertical affinity is given.", "The lowest form found of Y(NH2)⁻ doesn't hold its electron in ωB97M-V."]}, "breaking": {"a_threshold_is": "The least energy that an electron has to bring, for two parts at rest in their lowest forms. An ion can appear later than that, since no barrier or rate of breaking is calculated, and attachment happens only at the molecule's resonances, which aren't calculated either. A negative threshold means that the step gives out energy. To break a bond into neutrals or an ion pair, an electron usually has to excite the molecule first, which can take several eV more than the energy given. Only the breaks that are listed were calculated, and another, such as one within a ligand or the loss of H2 or HX, may need less.", "breaks": [{"parts": [{"species": "Y", "name": "yttrium atom", "spins": {"Y": "doublet", "Y⁺": "singlet"}, "in_ωB97M-V_eV": {"adiabatic ionisation energy": 6.17}, "notes": ["The lowest form found of Y⁻ doesn't hold its electron in ωB97M-V."]}, {"species": "NH2", "name": "amino radical", "spins": {"NH2": "doublet", "NH2⁺": "triplet", "NH2⁻": "singlet"}, "in_ωB97M-V_eV": {"adiabatic ionisation energy": 11.11, "adiabatic electron affinity": 0.67}}], "thresholds": [{"bond dissociation energy at 0 K": "Y(NH2) → Y + NH2", "eV": {"ωB97M-V": 4.24, "PBE0-D3(BJ)": 4.14, "r²SCAN-D4": 3.92, "B2GP-PLYP-D3(BJ)": 4.32, "CCSD(T)": 4.36}, "agreement": "They agree on its sign, and span 0.44 eV (10% of ωB97M-V's).", "of_which_eV": {"zero-point": -0.1, "spin–orbit": -0.04}}, {"dissociative ionisation": "e⁻ + Y(NH2) → Y⁺ + NH2 + 2 e⁻", "eV": {"ωB97M-V": 10.41, "PBE0-D3(BJ)": 10.39, "r²SCAN-D4": 10.08, "B2GP-PLYP-D3(BJ)": 10.44, "CCSD(T)": 10.47}, "agreement": "They agree on its sign, and span 0.39 eV (4% of ωB97M-V's).", "of_which_eV": {"zero-point": -0.1, "spin–orbit": -0.01}, "dissociation_energy_of_Y(NH2)⁺_into_these_in_ωB97M-V_eV": 4.33}, {"dissociative ionisation": "e⁻ + Y(NH2) → Y + NH2⁺ + 2 e⁻", "eV": {"ωB97M-V": 15.35, "PBE0-D3(BJ)": 15.24, "r²SCAN-D4": 15.0, "B2GP-PLYP-D3(BJ)": 15.4, "CCSD(T)": 15.48}, "agreement": "They agree on its sign, and span 0.48 eV (3% of ωB97M-V's).", "of_which_eV": {"zero-point": -0.17, "spin–orbit": -0.04}, "dissociation_energy_of_Y(NH2)⁺_into_these_in_ωB97M-V_eV": 9.27}, {"dissociative attachment": "e⁻ + Y(NH2) → Y + NH2⁻", "eV": {"ωB97M-V": 3.57, "PBE0-D3(BJ)": 3.6, "r²SCAN-D4": 3.38, "B2GP-PLYP-D3(BJ)": 3.67, "CCSD(T)": 3.64}, "agreement": "They agree on its sign, and span 0.29 eV (8% of ωB97M-V's).", "of_which_eV": {"zero-point": -0.12, "spin–orbit": -0.04}}, {"ion pair": "e⁻ + Y(NH2) → Y⁺ + NH2⁻ + e⁻", "eV": {"ωB97M-V": 9.74, "PBE0-D3(BJ)": 9.85, "r²SCAN-D4": 9.55, "B2GP-PLYP-D3(BJ)": 9.79, "CCSD(T)": 9.75}, "agreement": "They agree on its sign, and span 0.30 eV (3% of ωB97M-V's).", "of_which_eV": {"zero-point": -0.12, "spin–orbit": -0.01}}]}], "notes": ["In ωB97M-V the lowest dissociative ionisation here is e⁻ + Y(NH2) → Y⁺ + NH2 + 2 e⁻, at 10.41 eV. It's the lowest in the other methods too."]}, "structures": [{"species": "Y(NH2)", "spin": "singlet", "spins_relaxed": ["singlet", "triplet"], "starts_relaxed": {"by the learned potential": 34, "by DFT": 10}, "in_ωB97X-D3(BJ)": {"parts": [{"part": "Y", "count": 1, "Hirshfeld_charge_e": 0.25}, {"part": "NH2", "count": 1, "distances_Å": {"Y–N": 2.075}, "Hirshfeld_charge_e": -0.25}], "zero_point_energy_eV": 0.626, "harmonic_wavenumbers_cm⁻¹": "340 470 605 1532 3529 3620", "atoms_Å": "Y 0.000 0.000 0.000; N -0.535 0.996 -1.740; H -0.233 0.770 -2.682; H -1.151 1.800 -1.795"}}, {"species": "Y(NH2)⁺", "spin": "doublet", "⟨S²⟩_in_ωB97M-V": 0.75, "starts_relaxed": {"by the learned potential": 10, "by DFT": 3}, "in_ωB97X-D3(BJ)": {"parts": [{"part": "Y", "count": 1, "Hirshfeld_charge_e": 1.12, "Hirshfeld_spin": 0.97}, {"part": "NH2", "count": 1, "distances_Å": {"Y–N": 2.017}, "Hirshfeld_charge_e": -0.12, "Hirshfeld_spin": 0.03}], "zero_point_energy_eV": 0.64, "harmonic_wavenumbers_cm⁻¹": "388 615 676 1537 3516 3597", "atoms_Å": "Y 0.000 0.000 0.000; N -0.529 0.975 -1.685; H -0.216 0.763 -2.629; H -1.158 1.772 -1.746"}}], "notes_on_the_results": {"doubts": ["The methods disagree on the spin of Y⁺: the triplet is lower in PBE0-D3(BJ) and r²SCAN-D4, by up to 0.10 eV. The relaxed Y⁺ is taken as the singlet in every method.", "In ωB97M-V, Y⁺ is a mixture of spins (⟨S²⟩ is 0.51, against 0.00 for a pure singlet), and no energy is corrected for that."]}, "run_times": ["search over shapes, conformers and spins, with the learned potential OrbMol-v2 (4 atoms): 22 s on 4 vCPUs (AMD EPYC).", "ωB97X-D3(BJ) relaxations of a neutral species, with its vibrations, and its single points in four functionals and with spin–orbit coupling, and its ions at that structure, its Hartree–Fock orbitals and its dipole in small fields, in PySCF, 3 runs (1 to 4 atoms): 36 to 214 s each on 4 vCPUs (AMD EPYC).", "CCSD(T) in a quadruple-zeta basis, in PySCF, 7 runs (1 to 4 atoms): 9 to 70 s each on 4 vCPUs (AMD EPYC).", "search over the ions' shapes, conformers and spins, with the learned potential OrbMol-v2, 2 runs (3 to 4 atoms): 16 to 19 s each on 4 vCPUs (AMD EPYC).", "ωB97X-D3(BJ) relaxations of a cation, with its vibrations, and its single points in four functionals and with spin–orbit coupling, in PySCF, 3 runs (1 to 4 atoms): 22 to 68 s each on 4 vCPUs (AMD EPYC).", "ωB97X-D3(BJ) relaxations of an anion, in PySCF, 2 runs (1 to 4 atoms): 60 to 142 s each on 4 vCPUs (AMD EPYC).", "ωB97X-D3(BJ) relaxations of an anion, with its vibrations, and its single points in four functionals and with spin–orbit coupling, in PySCF (3 atoms): 26 s on 4 vCPUs (AMD EPYC)."]}